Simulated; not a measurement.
{"formula": "YMnO3", "space_group": "P6_3cm", "property": "relaxed structure and ground state", "method": {"name": "r²SCANh", "program": "dft", "in_general": "The crystal is relaxed with density functional theory in a plane-wave PAW code, using r²SCANh, a hybrid of r²SCAN with a tenth of exact exchange, with spin. DFT starts from a learned potential's guess (PET-MAD or PET-OMat) where that lies near the starting structure, and from the starting structure too where the guess goes far. A few collinear magnetic orders are tried wherever a moment survives, and the relaxation keeps the starting symmetry unless such an order lowers it. All this is at 0 K, for perfectly ordered crystals, without zero-point energy, spin–orbit coupling, a Hubbard U or long-range dispersion forces. Here r²SCAN relaxes each crystal first and searches its magnetic orders. r²SCANh then relaxes it again on a coarser k-mesh, and its energy is corrected to the usual mesh by the change that r²SCAN shows between the two. That leaves an error of about 2 meV per atom in an insulator, and up to 20 in a metal. Where both functionals give a crystal no moments and a gap of over 0.15 eV, and r²SCAN shows that the coarser mesh displaces its structure, that is corrected in the same way."}, "values": {"volume_Å3_per_atom": 12.31, "density_g_per_cm3": 5.18, "formation_energy_eV_per_atom": -3.053, "band_gap_eV": 2.08, "least_direct_gap_eV": 2.08, "magnetic_order": "ferrimagnetic", "net_spin_moment_μB_per_formula_unit": 1.33, "largest_atomic_spin_moment_μB": 3.23}, "structure": {"cell": {"a": 6.114, "c": 11.407}, "sites": [["Y", "2a", 0, 0, 0], ["Y", "4b", "1/3", "2/3", 0.0442], ["Mn", "6c", 0.3339, 0, 0.2755], ["O", "2a", 0, 0, 0.2983], ["O", "4b", "1/3", "2/3", 0.2568], ["O", "6c", 0.3066, 0, 0.1128], ["O", "6c", 0.3596, 0, 0.438]], "relaxed_in": "r²SCANh", "starting_structure": "a measured one from the Crystallography Open Database", "before_relaxation": {"space_group": "P6_3cm", "cell": {"a": 6.139, "c": 11.407}, "sites": [["Y", "2a", 0, 0, 0], ["Y", "4b", "1/3", "2/3", 0.0408], ["Mn", "6c", 0.3352, 0, 0.2743], ["O", "2a", 0, 0, 0.2961], ["O", "4b", "1/3", "2/3", 0.2557], ["O", "6c", 0.3083, 0, 0.1116], ["O", "6c", 0.3587, 0, 0.4371]]}}, "measured": ["Measured at 293 K: a = 6.139 Å and c = 11.407 Å (Acta Crystallographica C, 2001; COD 2011820). The relaxed volume is 0.8% smaller. In the measured cell, the relaxed fractional coordinates put every atom within 0.03 Å of its measured place."], "notes_on_the_results": {"notes": ["Relaxed YMnO₃: space group P6_3cm, 30 atoms in the primitive cell, 12.31 Å³ per atom, 5.18 g/cm³", "Neighbours: Y1 and Y2 have 7 O at 2.26 to 2.43 Å. Mn has 5 O (2 at 1.86, 2 at 2.05 and 1 at 2.06 Å) [MnO₅ trigonal bipyramid]. O1 and O2 have 3 Mn at 2.05 to 2.06 Å and 1 Y at 2.30 to 2.43 Å. O3 and O4 have 1 Mn at 1.86 Å and 3 Y at 2.26 to 2.31 Å. The shortest Y–Mn distance is 3.27 Å, Mn–Mn 3.53 Å and Y–Y 3.53 Å.", "Formation energy: −3.053 eV per atom, from hcp Y (space group P6_3/mmc, ferromagnetic in the lowest state that our search found in r²SCANh, unlike the real metal; the moments lower it by about 75 meV per atom), antiferromagnetic δ-Mn (space group Im-3m, not its usual form) and O₂ molecules.", "Magnetism: undecided, since the lowest states are too close to rank with confidence. One has opposed spins and no net moment, and the results here are for another, which is ferrimagnetic, with a net moment of 1.33 μB per formula unit (μ₀M = 0.253 T). That doubt is from r²SCAN's search. Spins are opposed in 2/3 of the Mn–Mn pairs at 3.53 Å. The moments within atomic spheres, whose radii are about 0.4 of each atom's shortest bond and so grow with it, are Mn 3.23 and −3.18 μB. r²SCAN searched the magnetic orders from 13 collinear starts, and its best with opposed spins was then relaxed in r²SCANh, as were parallel spins. In r²SCANh it lies 43 meV per Mn below them. On r²SCANh's own k-mesh, which can miss the band edges, the parallel state's gap is 0.58 eV, against this one's 2.08. In r²SCAN itself, the best order with opposed spins lies 39 meV per Mn below parallel spins. The parallel state has little or no gap there.", "r²SCAN had relaxed the crystal to 12.35 Å³ per atom.", "Band gap (r²SCANh): 2.08 eV, direct, at Γ. Both edges belong to the majority spin. On this structure r²SCAN's gap is 1.00 eV, and direct."], "on_the_method": {"caveats": ["Its ground state is ferrimagnetic by opposed spins, unequal in size or number, on sites that are all alike in the starting structure."]}}, "run_times": {"this_calculation": ["r²SCAN single point, 10 runs (spin-polarised): from 21 s (30 atoms, 32 k-points) to 9.3 min (60 atoms, 72 k-points) on 4 vCPUs, summing to 27 min.", "r²SCAN single point, 16 runs (spin-polarised): from 12 s (30 atoms, 100 k-points, light settings) to 68 s (30 atoms, 144 k-points) on 16 vCPUs, summing to 8.7 min.", "r²SCAN relaxation, 3 runs (30 atoms, spin-polarised, 5 steps): from 70 s (32 k-points) to 4.5 min (75 k-points) on 4 vCPUs, summing to 6.9 min.", "r²SCAN relaxation (60 atoms, 24 k-points, spin-polarised, 6 steps): 89 s on 16 vCPUs (AMD EPYC).", "r²SCANh single point, 2 runs (30 atoms, 32 k-points, spin-polarised): 79 s to 3.1 min each on 32 vCPUs.", "r²SCANh single point (30 atoms, 24 k-points, spin-polarised): 65 s on 16 vCPUs (AMD EPYC).", "PBEsol+U single point, 4 runs (30 atoms, spin-polarised): from 13 s (12 k-points) to 15 s (18 k-points) on 4 vCPUs (AMD EPYC), summing to 57 s.", "PBEsol+U search for the lowest filling of the orbitals, 2 runs (30 atoms, spin-polarised, light settings): 15 s (12 k-points) and 34 s (18 k-points) on 4 vCPUs (AMD EPYC).", "r²SCANh single point, 2 runs (30 atoms, 32 k-points, spin-polarised): 3.1 to 3.3 min each on 32 vCPUs (AMD EPYC).", "r²SCANh relaxation, 2 runs (30 atoms, 32 k-points, spin-polarised, 5 steps): 2.0 to 2.5 min each on 32 vCPUs (AMD EPYC).", "r²SCAN single point with band energies, 2 runs (30 atoms, 108 k-points, spin-polarised): 39 s (bands at 4 k-points) and 76 s (bands at 55 k-points) on 16 vCPUs (Intel Xeon).", "Together these used 14 vCPU-hours."]}}